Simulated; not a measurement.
{"formula": "InGa4Sn", "space_group": "P6/mmm", "property": "electric field gradients and quadrupole couplings", "method": {"name": "r²SCAN", "program": "dft", "known_error": "In our tests on 74 crystals, 83 quadrupole couplings of various elements lay typically 10% from the measured ones, and within 25% four times in five, though small ones can be far off."}, "notes": ["The gradients are for atoms at rest. Vzz is the tensor's principal value of largest size. A coupling is the size of eQVzz/h, for the isotope's tabulated quadrupole moment Q (Stone, IAEA, INDC(NDS)-0833, 2021).", "Spin–orbit coupling is left out, which can move the gradients at and beside In and Sn. In our tests it moved some heavy elements' by next to nothing, and Bi's in Bi₂Se₃ by over half.", "The remaining notes are on the crystal's structure and ground state.", "r²SCAN puts grey tin, the reference for Sn, about 0.1 eV per atom too far below white tin, the metal (against the real difference in Mehl et al., arXiv:2010.07168). So a metal's formation energy can be about 0.1 eV too high for each Sn atom, as our fit to measured intermetallics also finds, with a wide scatter. That changes its energy above the hull only where elemental Sn is a competing phase."], "caution": "Some of these results are doubtful; see the notes after them.", "structure": {"cell": {"a": 4.306, "c": 8.37}, "sites": [["In", "1a", 0, 0, 0], ["Ga", "4h", "1/3", "2/3", 0.2516], ["Sn", "1b", 0, 0, 0.5]], "relaxed_in": "r²SCAN", "starting_structure": "a calculated one from the Alexandria database"}, "values": {"sites": {"In": {"Vzz_1e21_V_per_m2": 1.75, "asymmetry": 0.0, "isotope": "115In", "quadrupole_coupling_size_MHz": 32.6, "highest_NQR_line_MHz": 5.43}, "Ga": {"Vzz_1e21_V_per_m2": 9.19, "asymmetry": 0.0, "Vzz_axis": "along c", "isotope": "69Ga", "quadrupole_coupling_size_MHz": 38.0, "highest_NQR_line_MHz": 19.0}, "Sn": {"Vzz_1e21_V_per_m2": 2.27, "asymmetry": 0.0}}}, "ground_state": {"method": "r²SCAN", "program": "dft", "energy_above_hull_meV_per_atom": 136, "magnetic_order": "none"}, "notes_on_the_results": {"notes": ["By Löwdin's projections, Ga's p orbital along the axis of Vzz holds 0.59 electrons, and the two across it 0.74 each on average. These counts move charge from anions to cations, so they compare only between sites with like neighbours, and to about 0.03 electron. In our tests an imbalance of under 0.2 electron followed the gradient poorly.", "At In and Sn, a coarser mesh of k-points may change the gradient by up to a quarter, or by 0.04 × 10²¹ V/m² where it is small.", "The remaining notes are on the crystal's structure and ground state.", "The crystal's relaxation moved far from the starting structure."]}, "run_times": {"this_property": ["r²SCAN single point with electric field gradients (6 atoms, 3,610 k-points): 10 s on 16 vCPUs (AMD EPYC).", "r²SCAN single point with electric field gradients (6 atoms, 1,800 k-points): 14 s on 4 vCPUs (AMD EPYC).", "r²SCAN single point (6 atoms, 864 k-points): 12 s on 4 vCPUs (AMD EPYC).", "Together these used 4.4 vCPU-minutes."]}}